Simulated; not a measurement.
{"formula": "Pu7SeBr12", "space_group": "R-3", "property": "orbital make-up of the electronic states", "method": {"name": "r²SCAN+U (U = 1 eV on Pu), with Löwdin's projections of the states", "program": "dft", "known_error": "We haven't tested it with a U on an f shell, and without a U another choice of orbitals often changes a share by 10 to 60% of itself, and typically moves a centre by 0.1 eV, or by 0.3 for an early metal's d and 0.7 for a metal's p."}, "notes": ["The DFT code projects the states on free atoms' orbitals, made orthogonal by Löwdin's method, and our own script averages over energy, so counts and shares are approximate.", "A shell's centre is the mean energy of the middle 80% of its filled states, over all its element's atoms, and its marks are the means around their 10% and 90% points. Its count includes its share of the bonds, so a formally empty shell has one too.", "Energies are from the Fermi level, and states are counted down to −12 eV, or −17 for Pu 6d, Se 4p and Br 4p. A shell may have gaps between its marks, so its centre is a mean and needn't be a level. Weight in a distant band can pull a mark far out, and the centre too.", "The U lowers the filled states of the shell that it acts on and raises the empty ones, so these figures depend on its size.", "In reality the 5f states of Pu are much changed by spin–orbit coupling and by correlation, which are left out, so their figures are only a rough guide.", "Densities of states are of both spins, and are converged to about 5%, except beside narrow peaks and in dips. Those at the Fermi level are averaged over about 0.1 eV, so beside a steep edge they take in its tail.", "The rest of the states lies in shells that aren't named, such as most elements' outer s, or in no orbital, as between the atoms. Most metals' empty p shells aren't projected on, so their neighbours' counts and shares take in part of that weight.", "The d shell of Pu is wide enough to take in part of the neighbours' states, so its weight in the filled states and at the Fermi level can be too high.", "These states are calculated without spin–orbit coupling, which would split Br 4p and Se 4p.", "The remaining notes are on the crystal's structure and ground state.", "The ground state's moments on plutonium are the spins alone, without the orbital moments that spin–orbit coupling brings. The real moments on plutonium, and their order, may be quite different, and in many such metals they vanish.", "The ground state's two gaps alone don't show whether spin–orbit coupling has inverted the bands.", "r²SCAN+U can choose the wrong magnetic order, or give one to a crystal that really has none."], "caution": "The crystal's structure or ground state is in some doubt; see the notes after the results.", "structure": {"cell": {"a": 15.105, "c": 10.731}, "sites": [["Pu", "3a", 0, 0, 0], ["Pu", "18f", 0.0505, 0.1794, 0.3423], ["Se", "3b", 0, 0, 0.5], ["Br", "18f", 0.0218, 0.5889, 0.164], ["Br", "18f", 0.0489, 0.177, 0.8275]], "relaxed_in": "r²SCAN+U (U = 1 eV on Pu)", "starting_structure": "a calculated one from the Alexandria database"}, "values": {"filled_shells": {"Pu 6d": {"electrons_per_atom": 1.4, "centre_eV": null, "lower_mark_eV": null, "upper_mark_eV": -0.5}, "Pu 5f": {"electrons_per_atom": 5.8, "centre_eV": -1.03, "lower_mark_eV": -1.9, "upper_mark_eV": -0.3}, "Se 4p": {"electrons_per_atom": 4.3, "centre_eV": -4.62, "lower_mark_eV": -5.8, "upper_mark_eV": -4.2}, "Br 4p": {"electrons_per_atom": 5.2, "centre_eV": -5.06, "lower_mark_eV": -5.9, "upper_mark_eV": -4.4}}, "states_at_the_fermi_level_per_eV_per_atom": 0.23, "mean_states_per_eV_per_atom_in_ranges_from_the_fermi_level": {"−1.5 to 0 eV": 1.02, "−0.3 to 0 eV": 1.01, "0 to 0.3 eV": 0.23, "0 to 1.5 eV": 0.51}, "shares_at_the_fermi_level_percent": {"Pu 5f": 78, "Pu 6d": 16, "Br 4p": 4, "Se 4p": 1, "the rest": 1}, "states_at_the_fermi_level_per_eV_per_atom_of_its_element": {"Pu 6d": 0.11, "Pu 5f": 0.52, "Se 4p": 0.024, "Br 4p": 0.016}}, "ground_state": {"method": "r²SCAN+U", "program": "dft", "energy_above_hull_meV_per_atom": 19, "magnetic_order": "ferromagnetic"}, "notes_on_the_results": {"notes": ["Part of Pu 6d lies far down, among the s bands, which pull its lower mark down to −10.0 eV, and can pull its centre too, which comes out at −4.68 eV, so neither is given as a value.", "Within 1.5 eV of the Fermi level the density of states, per eV and atom and averaged over about 0.1 eV, is highest (2.65) at −0.90 eV. It stays above half of that from −1.08 to −0.68 eV. Unaveraged, it is under 0.002, as in a gap or a very light band, from about −1.48 to −1.13 eV.", "The remaining notes are on the crystal's structure and ground state.", "The electrons with a U may settle in several states, and this is the lowest that a search found in this cell.", "The crystal comes out as a metal with its U, which suits insulators: a U favours moments, and an order of charges or orbitals that would open a gap can be missed."]}, "run_times": {"this_property": ["r²SCAN+U single point with density of states (20 atoms, 5×5×5 k-mesh, 8×8×8 k-mesh for the density of states, spin-polarised): 8.2 min on 16 vCPUs (Intel Xeon)."]}}